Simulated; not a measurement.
{"material": "amorphous Si₅₇Ba₂₅Al₁₂B₆ oxynitride with 57% N", "nominal_atomic_percent": {"Al": 5.24, "B": 2.62, "Ba": 10.91, "N": 32.13, "O": 24.24, "Si": 24.87}, "how_its_cells_were_made": "The learned potential PET-MAD-S 1.6 cooled 6 melts of about 99 atoms (starting temperature 4000 to 4400 K) at 110 to 120 K/ps, with its pressure corrected to DFT's, to 45% of their starting temperature, and then to 300 K in a few ps. VASP, in r²SCAN+rVV10 without spin, then relaxed each glass's atoms and volume at 0 K. Springs kept the hot anions from pairing. So fast a quench leaves more disorder than a real glass has, and the composition may really crystallise or unmix.", "caution": "Some of these results are doubtful; see the notes after them.", "cell": "Number 4 of 6. One cell's values scatter about the glass's.", "atoms_in_the_cell": {"Al": 6, "B": 3, "Ba": 11, "N": 33, "O": 25, "Si": 25}, "structure": {"method": "A learned potential's quench, last relaxed in r²SCAN+rVV10 by our DFT code.", "cubic_cell_side_angstrom": 11.329, "positions_angstrom": {"Al": [[5.11, 8.93, 7.53], [4.01, 9.17, 3.61], [2.76, 4.14, 1.81], [7.36, 2.8, 8.0], [2.36, 7.37, 2.07], [5.12, 10.2, 9.83]], "B": [[3.7, 3.1, 4.56], [5.75, 7.29, 10.06], [4.81, 7.97, 1.05]], "Ba": [[10.22, 10.82, 0.56], [6.23, 0.71, 5.27], [3.85, 0.44, 1.54], [1.77, 8.63, 9.46], [0.65, 2.3, 4.58], [2.15, 11.03, 6.32], [10.74, 4.48, 8.38], [8.11, 9.59, 8.44], [3.35, 5.01, 10.07], [5.63, 5.33, 6.82], [8.83, 6.62, 5.95]], "N": [[6.33, 2.54, 1.4], [3.39, 8.9, 6.96], [9.74, 0.28, 8.74], [5.61, 10.66, 8.01], [5.8, 9.43, 4.09], [1.14, 11.21, 9.07], [3.33, 3.9, 7.75], [2.83, 5.74, 2.67], [7.71, 6.17, 1.44], [5.23, 8.38, 9.35], [1.3, 8.37, 3.16], [2.84, 10.52, 3.82], [5.65, 4.96, 3.14], [5.66, 2.22, 7.5], [6.36, 8.0, 6.55], [3.78, 2.95, 3.05], [3.6, 2.05, 5.56], [5.75, 0.74, 10.22], [9.0, 1.71, 2.81], [10.97, 7.08, 10.24], [4.17, 7.29, 4.68], [8.27, 8.16, 10.67], [0.18, 2.48, 9.77], [3.54, 1.17, 8.38], [7.04, 3.19, 9.89], [3.6, 4.51, 5.04], [5.73, 7.45, 0.22], [6.62, 0.14, 2.63], [7.87, 4.55, 7.83], [8.8, 5.47, 10.33], [8.64, 5.11, 3.69], [0.02, 1.88, 1.24], [3.92, 8.45, 1.88]], "O": [[9.26, 7.3, 8.26], [6.89, 6.99, 4.1], [9.67, 10.99, 5.95], [6.13, 5.99, 9.56], [11.07, 6.27, 4.06], [1.03, 4.39, 6.21], [10.56, 8.46, 1.33], [7.31, 8.89, 1.83], [1.38, 7.57, 5.68], [1.54, 7.12, 0.56], [10.49, 8.62, 4.98], [1.65, 3.88, 0.46], [8.56, 9.94, 3.85], [8.31, 1.72, 6.9], [11.11, 1.61, 7.11], [10.38, 5.86, 1.43], [2.97, 6.24, 7.02], [0.0, 10.76, 3.86], [1.39, 10.59, 1.49], [4.29, 4.11, 0.83], [2.37, 1.55, 10.95], [10.88, 3.84, 2.96], [3.44, 10.56, 10.27], [9.15, 3.69, 0.98], [7.96, 1.08, 0.35]], "Si": [[4.06, 5.65, 3.81], [1.42, 10.09, 2.99], [2.58, 0.53, 9.67], [9.33, 7.11, 9.86], [7.43, 7.72, 0.71], [10.17, 5.3, 3.1], [7.58, 1.37, 1.99], [7.46, 4.81, 9.48], [9.63, 0.82, 7.16], [6.71, 1.97, 11.03], [0.42, 7.71, 4.38], [5.27, 0.9, 8.55], [5.9, 7.98, 4.96], [5.19, 3.59, 2.11], [3.91, 2.43, 7.24], [2.98, 7.59, 6.07], [10.06, 2.67, 1.94], [0.94, 2.45, 11.29], [7.23, 5.73, 3.06], [11.22, 7.27, 0.56], [8.93, 5.23, 0.67], [11.27, 1.06, 8.89], [7.08, 9.94, 3.04], [9.99, 10.14, 4.57], [2.57, 4.7, 6.48]]}}, "density": {"method": "The volume that VASP's r²SCAN+rVV10 gave after the learned potential's quench.", "known_error": "It was 4% from the measured density (root mean square) in 45 oxide glasses and dense films.", "g_per_cm3": 3.73}, "thermal_conductivity": {"method": "Calculated by the harmonic theory of Allen and Feldman, in r²SCAN+rVV10 without spin, by our plane-wave PAW DFT code. That relaxed the cell's atoms again at its volume, to 0.003 eV/Å, and found its force constants by perturbation theory, at 500 eV and Γ. They were interpolated to 4×4×4 wavevectors, with the long-ranged forces of the Born charges. A mode's diffusivity sums its couplings to the others by the heat flux, and we gave that sum's delta function a Gaussian's standard deviation of 1.4 meV, which is four spacings of the lower half of the modes. The modes have Bose–Einstein statistics, and the structure is frozen at every temperature. Anharmonicity, the long free paths of sound waves, any electrons' heat and a film's interfaces are left out.", "known_error": "It usually reads low, and it failed its check on films. For about 55 bulk oxide glasses at room temperature, it gave a median 0.8 of the measured value, and 0.65 to 1.1 for eight in ten. About a quarter of those were measured as diffusivities, which we multiplied by our own heat capacities. For 19 oxide and nitride films the median was 0.8 too, but that range was 0.5 to 1.6, and it predicted the changes between one laboratory's films no better than assuming none. In–Zn and In–Ga–Zn oxides read 0.45 to 0.75, and no oxide of Hf or Zr could be checked. Other temperatures are nearly unchecked, and the cold values can be much lower still, as Si₃N₄'s was at 100 K.", "at_300_k_w_per_m_k": 0.746, "along_x_y_and_z_at_300_k_w_per_m_k": [0.74, 0.793, 0.705], "by_temperature_w_per_m_k": {"100 K": 0.341, "150 K": 0.496, "200 K": 0.607, "250 K": 0.687, "300 K": 0.746, "400 K": 0.825, "500 K": 0.873, "600 K": 0.903}}, "dielectric_response": {"method": "Perturbation theory in r²SCAN+rVV10 by our DFT code, on a shifted 2×2×2 mesh, with the ions' part from the harmonic modes at Γ. One soft mode can dominate that part in a cell.", "known_error": "These weren't themselves checked against measurements. In 356 oxide cells both constants were a median 2% above those of a method in VASP, whose static constant erred by about 25% against measured oxides. That one was 1.6 to 1.8 times too high for five of nine films with much La or Zr, and only 0.4 to 0.6 of the four highest measured constants, those of Nb₂O₅, SrTa₂O₆, LaLuO₃ and a bismuth borate.", "electronic_dielectric_constant": 3.53, "static_dielectric_constant": 10.2, "mean_born_charges_e": {"Al": 2.52, "B": 1.98, "Ba": 2.7, "N": -2.35, "O": -2.03, "Si": 3.1}}, "notes_on_the_results": {"caution": ["In this cell, as last relaxed in r²SCAN+rVV10 by our DFT code, boron has only two neighbours within 2 Å at 1 of 3 sites. The learned potential's fast quench often leaves such atoms, which a real glass needn't have. In r²SCAN+rVV10, cells with them typically have a harmonic mode at 1,800 to 2,100 cm⁻¹, which cells without them lack."]}, "run_times": ["r²SCAN+rVV10 relaxation, perturbation theory with a field and Allen–Feldman sums in our DFT code (103 atoms): 526 s on 16 vCPUs (AMD EPYC)."]}